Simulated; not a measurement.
{"formula": "HfZr4N6", "space_group": "Cmcm", "property": "electric field gradients and quadrupole couplings", "method": {"name": "r²SCAN", "program": "dft", "known_error": "In our tests on 74 crystals, 83 quadrupole couplings of various elements lay typically 10% from the measured ones, and within 25% four times in five, though small ones can be far off."}, "notes": ["The gradients are for atoms at rest. Vzz is the tensor's principal value of largest size. A coupling is the size of eQVzz/h, for the isotope's tabulated quadrupole moment Q (Stone, IAEA, INDC(NDS)-0833, 2021). A site's number counts its element's sites in the structure's order.", "Spin–orbit coupling is left out, which can move the gradients at and beside Hf. In our tests it moved some heavy elements' by next to nothing, and Bi's in Bi₂Se₃ by over half."], "caution": "Some of these results are doubtful; see the notes after them.", "values": {"sites": {"Hf": {"Vzz_1e21_V_per_m2": 39.7, "asymmetry": 0.84, "isotope": "177Hf", "quadrupole_coupling_size_MHz": 3233, "highest_NQR_line_MHz": 640}, "Zr1": {"Vzz_1e21_V_per_m2": 6.7, "asymmetry": 0.4, "isotope": "91Zr", "quadrupole_coupling_size_MHz": 28.5, "highest_NQR_line_MHz": 8.31}, "Zr2": {"Vzz_1e21_V_per_m2": 3.44, "asymmetry": 0.12, "isotope": "91Zr", "quadrupole_coupling_size_MHz": 14.6, "highest_NQR_line_MHz": 4.38}, "N1": {"Vzz_1e21_V_per_m2": 2.06, "asymmetry": 0.06, "Vzz_axis": "towards a neighbouring Zr", "isotope": "14N", "quadrupole_coupling_size_MHz": 1.02, "highest_NQR_line_MHz": 0.78}, "N2": {"Vzz_1e21_V_per_m2": -1.26, "asymmetry": 0.73, "Vzz_axis": "along c", "isotope": "14N", "quadrupole_coupling_size_MHz": 0.625, "highest_NQR_line_MHz": 0.583}, "N3": {"Vzz_1e21_V_per_m2": 1.92, "asymmetry": 0.28, "Vzz_axis": "towards a neighbouring Zr", "isotope": "14N", "quadrupole_coupling_size_MHz": 0.948, "highest_NQR_line_MHz": 0.777}, "N4": {"Vzz_1e21_V_per_m2": -2.02, "asymmetry": 0.35, "Vzz_axis": "at 13° to its shortest bond (to Zr)", "isotope": "14N", "quadrupole_coupling_size_MHz": 0.997, "highest_NQR_line_MHz": 0.835}}}, "structure": {"cell": {"a": 3.134, "b": 10.629, "c": 16.109}, "sites": [["Hf", "4c", 0, 0.1452, 0.25], ["Zr", "8f", 0, 0.1037, 0.6386], ["Zr", "8f", 0, 0.3654, 0.5471], ["N", "4a", 0, 0, 0], ["N", "4c", 0, 0.7897, 0.25], ["N", "8f", 0, 0.2711, 0.0855], ["N", "8f", 0, 0.4573, 0.6677]], "relaxed_in": "r²SCAN", "starting_structure": "a calculated one from the Alexandria database"}, "ground_state": {"method": "r²SCAN", "program": "dft", "energy_above_hull_meV_per_atom": 39, "magnetic_order": "none"}, "notes_on_the_results": {"notes": ["By Löwdin's projections, N1's p orbital along the axis of Vzz holds 1.40 electrons, and the two across it 1.45 each on average; N3's p orbital along the axis of Vzz holds 1.40 electrons, and the two across it 1.44 each on average; N4's p orbital along the axis of Vzz holds 1.47 electrons, and the two across it 1.40 each on average. These counts move charge from anions to cations, so they compare only between sites with like neighbours, and to about 0.03 electron. In our tests an imbalance of under 0.2 electron followed the gradient poorly.", "At Hf, Zr1 and Zr2, a coarser mesh of k-points may change the gradient by up to a quarter, or by 0.04 × 10²¹ V/m² where it is small.", "Where the asymmetry is near 1, Vzz's sign and axis say little."]}, "run_times": {"this_property": ["r²SCAN single point with electric field gradients, 2 runs (22 atoms): 17 s (441 k-points) and 31 s (720 k-points) on 16 vCPUs (AMD EPYC).", "r²SCAN single point (22 atoms, 441 k-points): 32 s on 16 vCPUs (AMD EPYC).", "Together these used 21 vCPU-minutes."]}}